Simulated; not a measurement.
{"formula": "ZnGeP2", "space_group": "I-42d", "property": "the optical frequencies, with the atoms that move in each", "method": {"name": "lattice dynamics at Γ, starting from the crystal as relaxed in optB88-vdW", "program": "VASP 6.6.1", "run_in": "optB88-vdW", "as_run": ["VASP calculated the vibrations at Γ from displacements in optB88-vdW, for the relaxed crystal."], "in_general": "The harmonic frequencies at the zone centre of the primitive cell are calculated in the ground state's own method and magnetic order, for a metal or an insulator. They leave out the longitudinal shift, anharmonicity and the rest of the zone, so they can't show that a crystal is stable. Against 15 or more crystals' measurements, r²SCAN's and HSE06's highest frequency was typically 2 or 3% off, more if soft. Our DFT code gives the force constants, or VASP the forces on displaced atoms, from which our own scripts take them. The scripts impose the crystal's symmetry and the acoustic sum rule, and find the modes."}, "notes": ["VASP calculated the vibrations at Γ from displacements in optB88-vdW, for the relaxed crystal."], "structure": {"cell": {"a": 5.497, "c": 10.835}, "sites": [["Zn", "4a", 0, 0, 0], ["Ge", "4b", 0, 0, 0.5], ["P", "8d", 0.253, 0.25, 0.125]], "relaxed_in": "optB88-vdW", "starting_structure": "a measured one from the Crystallography Open Database"}, "values": {"lowest_optical_vibration_at_Γ_in_cm⁻¹": 92, "highest_vibration_at_Γ_without_the_longitudinal_shift_in_cm⁻¹": 373}, "notes_on_the_results": {"notes": ["Optical vibrations at Γ in cm⁻¹, each with the element that has the largest share of its kinetic energy: 92 (×2, 62% Zn), 114 (49% Zn), 117 (65% Zn), 135 (×2, 53% Ge), 195 (×2, 53% Zn), 235 (66% Ge), 307 (100% P), 309 (100% P), 317 (×2, 80% P), 328 (74% P), 343 (100% P), 346 (×2, 74% P), 356 (×2, 72% P), 366 (86% P), 373 (82% P). In a polar crystal these are the transverse frequencies.", "Each element's frequency in cm⁻¹, if one of its atoms moved in every primitive cell, all in step, with the other atoms held, as a root mean square over sites and directions: Zn 168, Ge 211 and P 310. The root mean square of all the frequencies at Γ, with the three acoustic ones as zero, is 258 cm⁻¹."]}, "run_times": {"this_calculation": ["VASP, optB88-vdW forces in one displaced cell for Γ phonons, 7 runs (8 atoms, 147 k-points): 98 s to 3.0 min each on 16 vCPUs, summing to 16 min."]}}